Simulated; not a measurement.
{"formula": "C7H9N3O2", "space_group": "P-1", "property": "relaxed structure and formation energy", "method": {"name": "r²SCAN+rVV10", "program": "dft", "known_error": "On molecular and organic crystals with hydrogen in our tests, none with a Hubbard U, it put 14 formation energies 0.1 eV per atom below their measured enthalpies, and made volumes 5% too small, on average. Its competing phases and elements may have used any of our builds. Put on one zero, their energies agreed within 0.13 meV per atom in nine of ten, but about one magnetic run in fifty ended in another state."}, "notes": ["The hull is built from a list of measured and predicted phases of these elements, in the same method. Most of those were relaxed by a learned potential and then loosely by DFT, which in a few left the potential's cell as it was.", "The formation energy leaves out zero-point energy, which matters with so much hydrogen, and in our tests those of compounds rich in N–H bonds lay 0.06 to 0.19 eV per atom below their measured enthalpies.", "The cohesive energy is relative to free atoms, and not to free molecules.", "An organic compound can lie far above the hull and still keep, since its bonds change only over high barriers.", "The groups are judged by their atoms' distances, and leave out bonds to metals.", "A label such as C1 counts that element's sites, in the structure's order.", "The formation energy is relative to graphite, H₂ molecules, O₂ molecules and N₂ molecules.", "Our list of phases has no other structure of this formula, so none was compared.", "In a crystal of molecules, the gap in r²SCAN+rVV10 was typically 35 to 45% narrower than by G₀W₀ in our tests."], "structure": {"cell": {"a": 6.366, "b": 7.765, "c": 8.453, "alpha": 73, "beta": 84.95, "gamma": 70.04}, "sites": [["C", "2i", -0.0002, 0.1485, 0.1781], ["C", "2i", 0.0367, 0.022, 0.7359], ["C", "2i", 0.1152, 0.8279, 0.3904], ["C", "2i", 0.1551, 0.7189, 0.9406], ["C", "2i", 0.3454, 0.7564, 0.9683], ["C", "2i", 0.3715, 0.9266, 0.8735], ["C", "2i", 0.3878, 0.2943, 0.4006], ["H", "2i", 0.0448, 0.4945, 0.7194], ["H", "2i", 0.0684, 0.7008, 0.4475], ["H", "2i", 0.1304, 0.5865, 0.0107], ["H", "2i", 0.146, 0.176, 0.206], ["H", "2i", 0.2237, 0.2984, 0.7254], ["H", "2i", 0.3552, 0.1623, 0.469], ["H", "2i", 0.3616, 0.585, 0.6147], ["H", "2i", 0.4705, 0.6564, 0.0602], ["H", "2i", 0.4806, 0.039, 0.1139], ["O", "2i", 0.2062, 0.4315, 0.7198], ["O", "2i", 0.2612, 0.4233, 0.294], ["N", "2i", 0.2211, 0.058, 0.762], ["N", "2i", 0.2936, 0.8457, 0.4329], ["N", "2i", 0.4183, 0.6981, 0.5551]], "relaxed_in": "r²SCAN+rVV10", "before_relaxation": {"source": "a measured one from the Crystallography Open Database", "space_group": "P-1", "cell": {"a": 6.472, "b": 7.921, "c": 8.674, "alpha": 72.41, "beta": 86.12, "gamma": 69.62}, "sites": [["C", "2i", 0.0021, 0.1423, 0.1793], ["C", "2i", 0.0349, 0.0238, 0.7341], ["C", "2i", 0.1186, 0.8267, 0.3936], ["C", "2i", 0.1522, 0.7253, 0.9402], ["C", "2i", 0.3411, 0.76, 0.9679], ["C", "2i", 0.366, 0.9271, 0.8731], ["C", "2i", 0.3878, 0.2929, 0.3984], ["H", "2i", 0.0547, 0.495, 0.728], ["H", "2i", 0.072, 0.7034, 0.445], ["H", "2i", 0.126, 0.5963, 0.01], ["H", "2i", 0.1462, 0.17, 0.206], ["H", "2i", 0.229, 0.3056, 0.723], ["H", "2i", 0.359, 0.165, 0.468], ["H", "2i", 0.378, 0.5832, 0.62], ["H", "2i", 0.46, 0.66, 0.0632], ["H", "2i", 0.4867, 0.043, 0.113], ["O", "2i", 0.2091, 0.4326, 0.7188], ["O", "2i", 0.2583, 0.4173, 0.2922], ["N", "2i", 0.2166, 0.0579, 0.7606], ["N", "2i", 0.2929, 0.8451, 0.4364], ["N", "2i", 0.4213, 0.6983, 0.5588]]}}, "values": {"formation_energy_eV_per_atom": -0.213, "energy_above_hull_meV_per_atom": 239, "cohesive_energy_eV_per_atom": 4.74, "band_gap_eV": 2.82, "gap_is_direct": true, "least_direct_gap_eV": 2.82, "density_g_per_cm3": 1.48, "volume_Å3_per_atom": 8.94, "magnetic_order": "none", "covalent_groups_of_non_metals_per_formula_unit": {"C7H7N3O": 1, "H2O": 1}, "dimensions_of_bonding": 0, "is_polar": false, "nearest_neighbours_Å": {"H–O": 0.98, "H–N": 1.04, "C–H": 1.08, "C–O": 1.23, "C–N": 1.28}, "neighbours": {"C1, C4 and C5": "1 H at 1.08 Å and 2 C at 1.38 to 1.40 Å (C–C–C 118 to 119°)", "C2": "1 N at 1.35 Å and 2 C at 1.40 and 1.46 Å", "C3 and C6": "1 H at 1.08 to 1.09 Å, 1 N at 1.28 to 1.33 Å and 1 C at 1.39 to 1.46 Å (N–C–C 121 to 124°)", "C7": "1 H at 1.10 Å, 1 O at 1.23 Å and 1 N at 1.35 Å (O–C–N 123°)", "H1": "1 O at 0.98 Å, facing 1 O at 1.83 Å (O–H···O 170°)", "H2, H3, H4, H6, H8 and H9": "1 C at 1.08 to 1.10 Å", "H5": "1 O at 0.99 Å, facing 1 N at 1.81 Å (O–H···N 171°)", "H7": "1 N at 1.04 Å, facing 1 O at 1.79 Å (N–H···O 167°)", "O1": "2 H at 0.98 and 0.99 Å (104° apart)", "O2": "1 C at 1.23 Å", "N1": "2 C at 1.33 and 1.35 Å (119° apart)", "N2": "1 C at 1.28 Å and 1 N at 1.36 Å (C–N–N 116°)", "N3": "1 H at 1.04 Å, 1 C at 1.35 Å and 1 N at 1.36 Å (C–N–N 118°)"}, "lowest_mixture_of_other_formulas": [{"formula": "NH4CH2O2N", "space_group": "Ibam", "share_of_atoms": 0.524, "formation_energy_eV_per_atom": -0.731, "structure_is_from": "the Materials Project"}, {"formula": "C", "share_of_atoms": 0.286}, {"formula": "NH3", "space_group": "P2_13", "share_of_atoms": 0.191, "formation_energy_eV_per_atom": -0.365, "structure_is_from": "the Materials Project"}], "energy_above_that_mixture_meV_per_atom": 239}, "measured": ["Measured at 100 K: a = 6.472 Å, b = 7.921 Å, c = 8.674 Å, α = 72.41°, β = 86.12° and γ = 69.62° (Mazur et al., Crystal Growth & Design, 2014; COD 4510539). The relaxed volume is 5.4% smaller. In the measured cell, the relaxed fractional coordinates put every atom but H within 0.07 Å of its measured place, and every H within 0.12 Å. A measured place of H is often rough, above all where it was found with X-rays, which hardly see H and put it too near the atom that it is bonded to.", "Measured: volume 9.45 Å³/atom (100 K, diffraction)."], "notes_on_the_results": {"notes": ["DFT reaches this structure both by itself and after a learned potential has taken the relaxation's first steps. No distortion of lower symmetry was looked for, except any that an order of spins or orbitals brings, so the crystal may be unstable against one.", "Its volume ends 5% smaller than in the measured structure from which it began. The calculation leaves out thermal and zero-point expansion.", "The strongest bonds, judged by their lengths, form separate C₇H₇ON₃ and H₂O groups, and the shortest contact between those is H–O at 1.79 Å. Between atoms other than H it is O–N at 2.79 Å.", "No moments survive from a start with parallel spins.", "The band gap is direct, at the zone-boundary point k = (0.5, 0.5, 0.5). The valence bands are as high at Γ, to within 0.01 eV. Here k is in the reciprocal axes of the conventional cell."]}, "run_times": {"relaxation_and_ground_state": ["The learned potential PET-MAD, first guess at the structure, which DFT may not use (42 atoms): 23 s on 4 vCPUs (Intel Xeon).", "r²SCAN+rVV10 single point, 2 runs (42 atoms, 36 k-points, spin-polarised): 7 to 18 s each on 16 vCPUs (AMD EPYC).", "r²SCAN+rVV10 relaxation, 5 runs (42 atoms): from 7 s (18 k-points, 10 steps) to 30 s (36 k-points, 18 steps) on 16 vCPUs (AMD EPYC), summing to 77 s.", "r²SCAN+rVV10 single point with band energies, 3 runs (42 atoms, 36 k-points): from 8 s (bands at 117 k-points) to 11 s (bands at 53 k-points) on 16 vCPUs (AMD EPYC), summing to 27 s.", "Together these used 36 vCPU-minutes."]}}